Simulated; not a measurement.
{"formula": "Ca8RhAu2", "space_group": "C2/m", "property": "optical response and colour of a metal", "method": {"name": "r²SCAN", "program": "dft", "known_error": "In our tests on 21 metals, its reflectance near 633 nm missed the measured one by 4 percentage points in the median, but by 19 to 28 in copper, TiN and AuAl₂, and in an earlier test by 38 in VN."}, "notes": ["The spectrum is that of independent particles, without local fields or spin–orbit coupling. The free electrons' damping isn't calculated, but taken as 0.1 eV. The transitions between bands are smeared by 0.1 eV, and their lifetimes, which would smooth peaks and dips, are left out.", "A reflectance is a flat surface's at normal incidence, and the colour is that of its mirror reflection in daylight. They and ε are means over polarisations. The film is free-standing and has that mean ε, and the sunlight is AM1.5G. The sphere is far smaller than the wavelength, and a value for a range is a mean over photon energy.", "The lowest plasmon is taken as the first energy at which ε₁ rises through zero with an ε₂ under 2, or under 5 if that zero is sharp. The strongest peak of energy loss can lie far higher. Over 8 eV ε₁ often grazes zero, so the plasmon can be many eV wide, and another zero could have counted. Its energy hasn't been tested against measurement."], "structure": {"cell": {"a": 22.169, "b": 4.215, "c": 7.722, "beta": 92.93}, "sites": [["Ca", "4i", 0.104, 0, 0.5239], ["Ca", "4i", 0.1245, 0, 0.0296], ["Ca", "4i", 0.2637, 0, 0.3008], ["Ca", "4i", 0.4931, 0, 0.7705], ["Rh", "2a", 0, 0, 0], ["Au", "4i", 0.336, 0, 0.6793]], "relaxed_in": "r²SCAN", "starting_structure": "a calculated one from the Alexandria database"}, "values": {"unscreened_plasma_energy_of_free_electrons_eV": 2.97, "least_unscreened_plasma_energy_over_polarisations_eV": 2.71, "polarisation_of_plasmon_and_onset": "in the direction in which the crystal conducts best", "lowest_plasmon_eV": 9.53, "interband_onset_eV": null, "reflectance_percent": {"450 nm": 56, "550 nm": 61, "633 nm": 64, "650 nm": 65}, "permittivity_at_633_nm": {"ε1": -7.6, "ε2": 8.4}, "interband_ε2": {"0.5 eV": 63, "0.75 eV": 37, "1 eV": 26, "1.25 eV": 19, "1.5 eV": 15, "2 eV": 8.0, "3 eV": 3.4, "5 eV": 3.3}, "plasmonic_quality_−ε1/ε2_at_633_nm": 0.91, "colour_CIELAB": {"L*": 82, "a*": 0, "b*": 4, "C*": 4}, "sunlight_absorbed_by_an_opaque_piece_percent": 35, "daylight_through_a_10_nm_film_percent": 47, "width_of_hyperbolic_range_eV": 0.0, "absorption_of_a_small_sphere_in_water_um2_per_um3": {"400 to 700 nm": 49, "700 to 1350 nm": 7.0}, "mean_interband_ε2_from_800_to_2500_nm": 29}, "ground_state": {"method": "r²SCAN", "program": "dft", "energy_above_hull_meV_per_atom": 59, "magnetic_order": "none"}, "notes_on_the_results": {"notes": ["The free electrons' plasma energy is 2.97 eV (3.4 at 17° from c, 2.7 along b and 2.7 at 20° from a). The plasmon is given for light polarised in the direction in which the crystal conducts best. That polarisation's ε₁ first rises through zero at 3.97 eV, but with an ε₂ of 2.1 that is too damped to count as a plasmon. With such a loss a zero counts only if its width is under a fifth of its energy, and this one's width is 1.36 eV. The lowest zero that is sharp, or has little loss, is the plasmon at 9.53 eV.", "Up to 8 eV, the mean ε₂ of the transitions between bands has a local peak of 3.4 at 5.6 eV. For light polarised in the direction in which the crystal conducts best, the ε₂ of the transitions between bands is already over 1 at 0.3 eV, the lowest energy that is looked at, so no onset is given. A clear window, in which it stays under 1 just above the plasmon, is looked for only where the plasmon lies under 5 eV.", "At 633 nm, depending on the polarisation, the reflectance runs from 62 to 66%, a contrast of 4 points.", "Between 0.5 and 5 eV, a small sphere of it in water absorbs with its most prominent peak at 3.28 eV, where its cross-section for each volume is 103 μm² per μm³ and ε is −2.2 + 2.5i. The sphere's plasmon needs ε₁ near −3.5 and a small ε₂.", "From 3.92 eV to 4.62 eV, ε₁ is negative for one polarisation and positive for another, and that is the widest of several such stretches. But to count as hyperbolic it has to be larger in size than ε₂ in both, and no such range is 0.05 eV wide. Within that stretch it comes nearest at 3.98 eV, where ε is −0.21 + 2.4i at 33° from c and 0.20 + 2.4i at 30° from a."]}, "run_times": {"this_property": ["r²SCAN single point with independent-particle optics (11 atoms, 160 k-points, 80-point k-mesh for the optics, 211 bands, k·p interpolation between the k-points): 32 s on 16 vCPUs (AMD EPYC)."]}}